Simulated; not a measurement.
{"formula": "Ba2AuZn4Ga3", "space_group": "P-4m2", "property": "optical response and colour of a metal", "method": {"name": "r²SCAN", "program": "dft", "known_error": "In our tests on 21 metals, its reflectance near 633 nm missed the measured one by 4 percentage points in the median, but by 19 to 28 in copper, TiN and AuAl₂, and in an earlier test by 38 in VN."}, "notes": ["The spectrum is that of independent particles, without local fields or spin–orbit coupling. The free electrons' damping isn't calculated, but taken as 0.1 eV. The transitions between bands are smeared by 0.1 eV, and their lifetimes, which would smooth peaks and dips, are left out.", "A reflectance is a flat surface's at normal incidence, and the colour is that of its mirror reflection in daylight. They and ε are means over polarisations. The film is free-standing and has that mean ε, and the sunlight is AM1.5G. The sphere is far smaller than the wavelength, and a value for a range is a mean over photon energy.", "The lowest plasmon is taken as the first energy at which ε₁ rises through zero with an ε₂ under 2, or under 5 if that zero is sharp. The strongest peak of energy loss can lie far higher. Over 8 eV ε₁ often grazes zero, so the plasmon can be many eV wide, and another zero could have counted. Its energy hasn't been tested against measurement."], "structure": {"cell": {"a": 4.578, "c": 10.559}, "sites": [["Ba", "2g", 0, 0.5, 0.2503], ["Au", "1a", 0, 0, 0], ["Zn", "1c", 0.5, 0.5, 0.5], ["Zn", "1d", 0, 0, 0.5], ["Zn", "2g", 0, 0.5, 0.8756], ["Ga", "1b", 0.5, 0.5, 0], ["Ga", "2g", 0, 0.5, 0.6256]], "relaxed_in": "r²SCAN", "starting_structure": "a calculated one from the Alexandria database"}, "values": {"unscreened_plasma_energy_of_free_electrons_eV": 4.41, "least_unscreened_plasma_energy_over_polarisations_eV": 3.31, "polarisation_of_plasmon_and_onset": "across c", "lowest_plasmon_eV": 10.86, "interband_onset_eV": null, "reflectance_percent": {"450 nm": 53, "550 nm": 60, "633 nm": 63, "650 nm": 63}, "permittivity_at_633_nm": {"ε1": -8.1, "ε2": 21}, "interband_ε2": {"0.5 eV": 75, "0.75 eV": 44, "1 eV": 35, "1.25 eV": 27, "1.5 eV": 21, "2 eV": 20, "3 eV": 10, "5 eV": 5.8}, "plasmonic_quality_−ε1/ε2_at_633_nm": 0.38, "colour_CIELAB": {"L*": 82, "a*": 1, "b*": 7, "C*": 7}, "sunlight_absorbed_by_an_opaque_piece_percent": 36, "daylight_through_a_10_nm_film_percent": 26, "width_of_hyperbolic_range_eV": 0.0, "absorption_of_a_small_sphere_in_water_um2_per_um3": {"400 to 700 nm": 19, "700 to 1350 nm": 5.3}, "mean_interband_ε2_from_800_to_2500_nm": 37}, "ground_state": {"method": "r²SCAN", "program": "dft", "energy_above_hull_meV_per_atom": 57, "magnetic_order": "none"}, "notes_on_the_results": {"notes": ["The free electrons' plasma energy is 4.41 eV (4.9 across c and 3.3 along c). The plasmon is given for light polarised across c, where the crystal conducts best. With the transitions between bands, the lowest plasmon lies at 10.86 eV, where that polarisation's ε₁ rises through zero and ε₂, with the free electrons' part, is 0.78.", "For light polarised across c, the ε₂ of the transitions between bands is already over 1 at 0.3 eV, the lowest energy that is looked at, so no onset is given. A clear window, in which it stays under 1 just above the plasmon, is looked for only where the plasmon lies under 5 eV.", "The absorption of a small sphere of it in water has no strong, clear peak between 0.5 and 5 eV, but rises to 99 μm² per μm³ by 5 eV. The sphere's plasmon needs ε₁ near −3.5 and a small ε₂.", "From 2.66 eV to 3.45 eV, ε₁ is negative for one polarisation and positive for another, and that is the widest of several such stretches. But to count as hyperbolic it has to be larger in size than ε₂ in both, and no such range is 0.05 eV wide. Within that stretch it comes nearest at 3.08 eV, where ε is −5.9 + 11i across c and 0.93 + 9.4i along c."]}, "run_times": {"this_property": ["r²SCAN single point with independent-particle optics (10 atoms, 256 k-points, 128-point k-mesh for the optics, 138 bands, k·p interpolation between the k-points): 2.2 min on 4 vCPUs (AMD EPYC)."]}}